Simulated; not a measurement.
{"formula": "Ba3GeTe4", "space_group": "Pmn2_1", "property": "effective masses", "method": {"name": "r²SCAN+rVV10 without spin–orbit coupling or phonons, as the bare bands' conductivity masses, averaged over each edge's carriers at 300 K", "program": "The DFT code and BoltzTraP2 26.3.1", "known_error": "In our tests against HSE06 with spin–orbit coupling, r²SCAN's mean masses were 8% off for the electrons of 12 semiconductors and 13% off for the holes of nine, which were mostly too light."}, "notes": ["A carrier's mass is the harmonic mean over directions.", "The distance to the next band is the least at one k-point, among the states within 0.1 eV of the edge.", "Spin–orbit coupling on its heavy atoms can change the masses markedly.", "Values are capped at 50 mₑ. A heavier mass is only rough, and the interpolation's noise can make it far too light.", "Coordinates of k are in the reciprocal axes of the conventional cell.", "The remaining notes are on the crystal's structure and ground state.", "The gap in r²SCAN+rVV10 is typically 20 to 30% too narrow, by our tests.", "With spin–orbit coupling a gap in r²SCAN+rVV10 is usually too narrow, so it needn't be nearer the real one than the gap without."], "values": {"electron_mass_mₑ": 0.48, "electron_masses_by_direction_mₑ": {"along c": 0.32, "along b": 0.32, "along a": "over 50"}, "electron_density_of_states_mass_mₑ": 1.4, "effective_density_of_conduction_states_at_300_K_per_cm3": 4.3e+19, "conduction_bottom_at": "zone-boundary point k = (0, 0.5, 0.5)", "distance_to_the_next_conduction_band_eV": 0.0, "hole_mass_mₑ": 1.1, "hole_masses_by_direction_mₑ": {"along a": 0.62, "along c": 1.5, "along b": 2.5}, "hole_density_of_states_mass_mₑ": 1.8, "effective_density_of_valence_states_at_300_K_per_cm3": 5.9e+19, "valence_top_at": "near k = (0.4, 0, 0)", "distance_to_the_next_valence_band_eV": 0.0}, "structure": {"cell": {"a": 13.615, "b": 6.938, "c": 6.938}, "sites": [["Ba", "2a", 0, 0.2459, 0], ["Ba", "4b", 0.25, 0.2478, 0.4992], ["Ge", "2a", 0, 0.7897, 0.4559], ["Te", "2a", 0, 0.1851, 0.4959], ["Te", "2a", 0, 0.7506, 0.0604], ["Te", "4b", 0.2376, 0.7482, 0.4983]], "relaxed_in": "r²SCAN+rVV10", "starting_structure": "a calculated one from the Alexandria database"}, "ground_state": {"method": "r²SCAN+rVV10", "program": "dft", "energy_above_hull_meV_per_atom": 91, "magnetic_order": "none"}, "notes_on_the_results": {"notes": ["Electrons, whose edge lies at the zone-boundary point k = (0, 0.5, 0.5): 0.32 mₑ along c, 0.32 along b and 64 along a, with a harmonic mean of 0.48. Their density-of-states mass, with all bands and valleys, is 1.44 mₑ. Two bands meet at the edge, to within 5 meV."]}, "run_times": {"this_property": ["r²SCAN+rVV10 single point with band energies, 6 runs (16 atoms, 18 k-points): from 15 s (bands at 24 k-points) to 1.8 min (bands at 320 k-points) on 16 vCPUs (AMD EPYC), summing to 6.6 min.", "r²SCAN+rVV10 single point with band energies (16 atoms, 18 k-points, bands at 1 k-point): 19 s on 4 vCPUs (AMD EPYC).", "BoltzTraP2, band interpolation and Boltzmann transport (16 atoms, 11 bands, 614 irreducible k-points): 9 s on 4 vCPUs (AMD EPYC).", "Together these used 1.8 vCPU-hours."]}}